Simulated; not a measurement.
{"film": "Ti5Si3", "face": "Ti₅Si₃(0001)", "precursor": "Ti(CH3)2Cp2", "co_reactants": ["Si2H6"], "abbreviations": {"CpH": "cyclopentadiene, C5H6", "Cp": "cyclopentadienyl, C5H5"}, "about": "A calculated cycle of thermal atomic layer deposition (ALD), in growth on one face of the film itself, so it says nothing of nucleation on another material. Its values are calculated, and use a measurement only where they say so. The precursor and the process may never have been tried, and volatility wasn't calculated. * marks an adsorbed species, (g) a gas and (s) a solid. Formulas show which atoms are joined, and no multiple bonds.", "caveat": "In rev-vdW-DF2's tests of this slab with Cl, CO and an adatom, a finer k-mesh than the energies' moved an energy of adsorption by up to 0.005 eV (0.2%), and more held layers by 0.08 eV (3.8%), where the percentages are of those energies' mean size. The moments lie in the slab's held underside, and the calculated crystal has none. They vary by a few μB a cell with the method and the k-mesh, at little cost in energy. r²SCAN+rVV10 would make the clean slab a stronger magnet, and 10 meV an atom lower than without spin, but that state isn't used.", "series": ["Thermal ALD on Ti₅Si₃(0001) with Si2H6, in which the metal's precursor changes", "Thermal ALD on Ti₅Si₃(0001) from Ti(CH3)2Cp2, in which the co-reactant changes", "Thermal ALD from Ti(CH3)2Cp2 and Si2H6, in which the film or its face changes"], "conditions": "Ti(CH3)2Cp2 at 10 Pa for 2 s, then Si2H6 at 100 Pa for 10 s, each followed by 5 s in vacuum.", "method": {"slab": "The slab was cut from the crystal at rev-vdW-DF2's lattice (a = 7.444, c = 5.105 Å), and is 7.7 Å thick, with its lowest 53% of atoms held and Si and Ti outermost. In rev-vdW-DF2 it had the lowest surface energy of 13 endings of 3 low-index faces that aren't polar, each in its smallest cell, at chemical potentials midway between those of the film's equilibria with its two neighbouring solids. It's a magnet in rev-vdW-DF2, with up to 0.3 μB on an atom, and the learned potentials that proposed its structures take no spin.", "dft": "Plane-wave PAW DFT in our DFT code. Each adsorbed fragment and each step was calculated alone on a slab about 11 to 14 Å wide. Learned potentials proposed poses and paths, and rev-vdW-DF2 gave the structures and the adsorbates' harmonic vibrations. r²SCAN+rVV10, optB88-vdW and RPBE are single points on those. optB88-vdW is close kin to rev-vdW-DF2, so their agreement shows little. RPBE has no dispersion, and can leave a molecule unbound on those structures, which acts as a false barrier to its landing, so its kinetics means little for bulky precursors. r²SCAN+rVV10 would make this slab a magnet, so for states with a moment it ran without spin, and rev-vdW-DF2's change with spin was added. ", "network": "The steps were listed by rule: the loss of each ligand, the scissions of small fragments, chosen transfers of H and of ligands, and the ways to volatile products. A step outside that list may be faster. A metal complex or silane that any of our cycles doses is taken only in the pose in which it lands, even where a step makes it on the face. Some have a form that is lower by 0.2 to about 2 eV, so such a step can be far too slow. A larger ligand breaks down only by the one or two routes that a rough search with the learned potential PET-MAD found easiest, and takes H in one order. That choice matters: for one Ru precursor, adding other cycles' carbon fragments cut the growth 7 to 600 times, and the precursor's own deposition thousands of times.", "rates": "Harmonic transition-state theory, on the adsorbates' own modes less a saddle's lowest, with those under 50 cm⁻¹ raised to that, and ideal gases with their full entropy. There's no tunnelling, and equivalent paths count once. Diffusion and a molecule's landing in its adsorbed state are assumed to have no barrier. An atom joins or leaves a solid, with no barrier, as a bare adatom. On a flat face a lone one usually lies well above the solid, so the last ligand may leave more easily at a real step or island. A metal atom can also do so with one of the face's O, as at a kink, and in a further run with one halogen. Either can give etching, which may or may not be real. Where DFT's layers of a compound film's own elements, or of Al or Zn, gather into islands, atoms also pass straight between those and the solids, which can speed etching as well as growth, though a step's values are a lone adatom's. Other atoms first have to leave theirs.", "simulation": "Our own mean-field rate equations, with 15 sites a nm² and nothing fitted to measurements, ran from the clean face for up to 100 cycles. Residues can go on building up for thousands, so even a growth that isn't marked as still changing may later fall, or stop. By-products never return, one with a metal, Si or B but no C or H leaves no faster than its vapour pressure in that functional allows (where it isn't also a reactant, and the calculated solids and 100 Pa of O2 can make it up; RPBE's is often many powers of ten above the others', and can give false etching), and the face keeps its structure. In a cycle, residues stay on top and block the face, and a solid that their chemical potentials favour is only noted. The precursor was also run by itself, on the steps that all its cycles on this face share, and once more with its metal's carbides, nitrides, oxides and phosphides free to grow and one atomic layer of the film within reach. Any carbon of its own can also become graphite, with no barrier, in a third such run, and in no other. In those three its own O, and its N except on a nitride, are crowded as its other fragments are. No other solid has a surface of its own, so the model can miss the growth of an oxide that ends a real window. The cycles ended sooner only where they repeated exactly, or were very slow to integrate. Any others are marked as still changing if their deposit varied by over 5% plus 0.005 atoms a nm² in the last 30, unless they swing. A swing's mean can depend on the time steps. The metal and each calculated compound of the film's two elements can grow, with no barrier to nucleation or to mixing, though a bare metal atom reaches a compound only through its pure solid, and one atomic layer of the earlier film can react in each cycle, or in the whole of a reactant's run by itself. Many windows rest on that depth. Si or B that nothing takes up stays adsorbed, so its dose limits itself by assumption. Bare foreign adatoms that are under 1e-20 a site name no solid, unless the face also holds islands of them, or bare carbon chains.", "crowding": "A fragment's binding weakens as in DFT's layers of it, or of one with the same two or more atoms other than H, and steeply beyond the densest, which a small cell can make too sharp for a large ligand. Any other, and NH3, is raised by the layer's spreading pressure times its van der Waals footprint, and if it's volatile by at most its binding. Any attraction in DFT's layers is left out, unless single atoms gather into islands. A gas with a calculated vapour pressure counts as volatile above 1e-4 Pa, a sharp switch that can itself start or stop the growth. Only this cycle's own layers lend their curves, so another cycle on this face may crowd the same fragment differently. A molecule that may lie on top of the layer takes almost no room, so one that evaporates slowly can pile up past a layer. A metal complex's saddle is raised as its reactants are, and any other by the mean of its two sides. There are no hydrogen bonds between unlike species, so NH3 and H2O are hindered too much. In 5678 of our rev-vdW-DF2 calculations of a fragment or a saddle in a layer of another, made after this rule was chosen, the mean rise was 0.52 eV, and 0.80 eV by this rule, whose mean error was 0.50 eV (77% of the rises' mean size). 40% of those layers were of O, CO, Cl or F, and 75% on pure metals. A full layer can jam, since a step's products need their whole size in it, which can give a false lack of growth. Growth can be very sensitive to those sizes: making one residue 7% smaller cut one cycle's a hundredfold, and giving fragments that differ only in H their own sizes, in place of one, moved some onsets by over 200 K, in several functionals alike. The model also assumes that H crowds only H, that bare metal atoms crowd only each other, that a co-reactant's own O, N, halogen, Si, B, Al or Zn species crowd only each other (but for O beside a halide or oxide precursor), and that all the rest crowd each other. In DFT's layers those groups do crowd each other. The assumption stands in for a real layer's defects and for reactions on top of it, so the groups' amounts can add up to more than a real face holds. One further run has a single group. Where a layer was calculated in two cells, and its lone fragment binds more strongly in the wider one than in the narrower, that gain is left out, as is any smaller repulsion."}, "checks_against_measurements": ["This model missed our pass mark against published processes (70% of each outcome right, and temperatures within 50 K, better than guessing their median and 75% in order). So did an earlier version, whose cases guided its changes. It ran at its own doses, on flat faces, and is fitted to no case, but wasn't built blind to any. Growth counted, self-limited or not, at any temperature that the paper tried, unless one foreign solid stayed favoured. The figures are rev-vdW-DF2's. Its new cases are too few for a pass. Of 6 processes that grew the metal, it grew it in 3, but all of those are just old cases with one more dose. In 6 that grew an oxide or a nitride, it grew no metal, but nothing else either. For 7 precursors, its temperatures of decomposition were a mean 219 K from the published ones (42% of the absolute temperature; +162 K with its sign), or 120 K (23%; +40 K) if their carbon can become graphite, against 85 K for guessing their median. Many of the published ones are only upper bounds, and one is disputed. On the old cases, which are no test of the changes, it grew the metal in 19 of the 24 that did (RPBE in 4, and rev-vdW-DF2 in 2 if every adsorbate crowds every other), and wrongly in 3 of the 11 that didn't. It was off by 78 K (16%; +58 K) in 18 lowest reported temperatures of growth, against 47 K for guessing, and by 267 K (50%; +255 K) in 8 of decomposition, or 126 K (24%; +37 K) with graphite, against 86 K. Temperatures outside 50 to 650 °C count as those ends, and without graphite 9 of the 15 precursors didn't decompose below 650 °C. Most of the processes that grew the metal burn the ligands of Ru, Rh or Ir, and none confirms the model's growth from a chloride, or of a silicide or an aluminide.", "The model also missed our pass mark on published processes for Co, Cu, Ni, Pt, W and four nitrides, with no silicide or aluminide among them. They were listed beforehand, but the model was then changed after runs on closely related cycles, and a few weren't calculated. In rev-vdW-DF2 it grew the metal in 13 of 15 that did (7 if every adsorbate crowds every other, and 4 in RPBE), though two of those were only a Cu precursor's own decomposition. The count stayed at 13 until more of nitrogen's steps were added, which made it 14, but that came after these results had been seen, so the gain is no test. It grew the metal in just 2 of 12 more that had been set aside as poorer tests. It grew a conducting nitride in 2 of 10 that did, and only from 450 °C. Of 28 that gave an oxide, another nitride or nothing, it wrongly grew the conductor in 11 (4 with that crowding), and nothing in 14. With O₂ or O₃ as the only co-reactant, all 12 processes of Co, Cu, Ni and W really gave oxides, but it gave the metal in 7. It was off by a mean 122 K (23% of the absolute temperature; +89 K with its sign) in 11 lowest reported temperatures of growth, most of all on the nitrides, against 79 K for guessing their median. In 11 temperatures of decomposition, many only bounds and none on Cu or Ni, it was off by 264 K (51%; +264 K), or 135 K (26%; +84 K) with graphite, against 66 K. Those figures count as 650 °C the 2 that didn't grow below that, and the 7 that didn't decompose (1 with graphite).", "Against the tabulated enthalpies of 26 whole reactions of 12 precursors (halides, carbonyls and RuO₄), for each molecule of precursor, the mean absolute error was 1.57 eV (47% of the mean size) in rev-vdW-DF2, 1.59 (47%) in r²SCAN+rVV10, 1.94 (57%) in optB88-vdW and 1.76 (52%) in RPBE. Every one was too far uphill in every method, so the methods' spread doesn't show this error. VASP repeated three of them in all but RPBE, and was a further 0.05 to 0.36 eV uphill (2% to 13% of the error). In rev-vdW-DF2, 93 differences between them of over 0.3 eV (5.1 on average) were 15% off, and 95% had the right sign. So rev-vdW-DF2 missed our pass mark (0.5 eV and 15%). For 3 that burn two precursors' ligands, the mean absolute error was 5.53 eV (8.9% of the mean size) in rev-vdW-DF2, 4.46 (7.1%) in r²SCAN+rVV10, 5.67 (9.1%) in optB88-vdW and 4.88 (7.8%) in RPBE. So rev-vdW-DF2 missed our pass mark (the same).", "Against 15 barriers of small molecules on Ru, Rh, Ir and NiAl, derived from measurements (three are those of functionals that match molecular beams, one of them RPBE), the mean absolute error was 0.41 eV (46% of the mean size) in rev-vdW-DF2, 0.50 (55%) in r²SCAN+rVV10, 0.35 (39%) in optB88-vdW and 0.16 (18%) in RPBE. On average rev-vdW-DF2 put the 7 from the gas 0.56 eV (77%) too low, the 5 splittings on the surface 0.29 eV (31%) too low and the 3 recombinations 0.28 eV (22%) too high. In rev-vdW-DF2, 29 differences between them of over 0.2 eV (0.87 on average) were 58% off, and 86% had the right sign. So rev-vdW-DF2 missed our pass mark (0.2 eV and 25%, with differences under 50% off and 85% right in sign). RPBE met it. Trends between faces are barely tested. No measured case had a halogen, a precursor or a large ligand, or was on Mo or a silicide.", "Against 9 binding energies of H, O and small molecules on Ru, Rh and Ir, derived from measurements, the mean absolute error was 0.33 eV (29% of the mean size) in rev-vdW-DF2, 0.49 (43%) in r²SCAN+rVV10, 0.33 (29%) in optB88-vdW and 0.29 (25%) in RPBE. In rev-vdW-DF2, all of them were too strong. RPBE's error is mostly that of NH₃ and two alkanes, which it binds too weakly or not at all. In rev-vdW-DF2, 7 differences between them of over 0.2 eV (0.61 on average) were 25% off, and 100% had the right sign. So rev-vdW-DF2 missed our pass mark (0.2 eV and 25%, with differences under 50% off and 85% right in sign). Trends between faces are barely tested. No measured case had a halogen, a precursor or a large ligand, or was on Mo or a compound."], "this_network": {"fragments": 64, "steps": {"with a saddle": 85, "with no saddle on their lowest proposed path": 4, "with an estimated top": 6}, "layers": 12}, "how_steps_are_given": "Each functional's list is the reaction energy and the barrier (electronic, in eV), and log10 of the rate constant per second at 200, 300 and 400 °C. All are for the bare face, and count from reactants that lie apart, so crowding changes them. A rate is the constant times each reactant's coverage, and a landing's is for one site at its dose's pressure. The bonds and the prefactor are rev-vdW-DF2's, and the prefactor goes with the electronic barrier at 300 °C. The lists of fastest steps rank only scissions, chosen transfers and desorption, and not additions or most other reverse steps, which may be faster.", "cycle": {"simulation": "rev-vdW-DF2's at 400 °C", "outcome": "no growth of Ti5Si3, with solid SiC favoured", "route": "A closed route for one unit of film, which doesn't run at any useful rate. It's pieced together from the commonest steps in any of that simulation's cycles, with a preference for taking up a co-reactant and for ordinary by-products.", "net": {"reaction": "5 Ti(CH3)2Cp2(g) + 13 Si2H6(g) → Ti5Si3(s) + 10 cyclo[CH(SiH3)CHCHCHCH](g) + 5 C2H4(g) + 3 H2(g) + 13 SiH4(g)", "electronic energy, and free energy at 200, 300 and 400 °C with each gas at 1 bar, in eV": {"rev-vdW-DF2": [6.18, -3.12, -4.79, -6.42], "r²SCAN+rVV10": [8.22, -1.08, -2.75, -4.38], "optB88-vdW": [6.84, -2.46, -4.13, -5.76], "RPBE": [4.64, -4.67, -6.34, -7.97]}, "agreement": "The functionals agree on the sign at 300 °C, where they differ by up to 3.59 eV, or 80% of its mean size.", "by_other_methods": {"about": "Enthalpy at 298 K, partly from measurement. The gases and the solid's free atoms are in each method, in Gaussians, with rev-vdW-DF2's vibrations. The atoms condense by their elements' measured enthalpies of sublimation (CRC Handbook, 2000), and a compound forms from its elements in rev-vdW-DF2. It has no spin–orbit coupling, whose lowering of a heavy atom would put deposition further downhill. No rate or simulation uses it. Against the tabulated enthalpies of 12 reductions of gaseous halides and oxides by H₂, the mean absolute error was 0.46 eV (20% of the mean size) in ωB97M-V, 0.55 (23%) in ωB97M(2) and 0.35 (15%) in CCSD(T). So ωB97M-V missed our pass mark (0.5 eV and 15%). On the 26 reactions by which the slabs' methods were checked, the mean absolute error was 0.72 eV (21% of the mean size) in ωB97M-V, 0.85 (25%) in ωB97M(2) and 0.32 (9.4%) in CCSD(T). On the 3 that burn ligands, the mean absolute error was 1.68 eV (2.7% of the mean size) in ωB97M-V, 1.68 (2.7%) in ωB97M(2) and 0.32 (2.1%) in CCSD(T) (on the 1 that gave a value). No scored case had Rh or Ir.", "enthalpy_at_25_°C_eV": {"CCSD(T)": 5.2, "ωB97M-V": 2.09, "ωB97M(2)": 4.28}}}, "doses": [{"dose": "Ti(CH3)2Cp2", "sum": "5 Ti(CH3)2Cp2(g) + 3 Si* → Ti5Si3(s) + 10 cyclo[CCCCHCH]* + 5 C2H4(g) + 40 H*", "steps": [{"step": "Ti(CH3)2Cp2(g) → Ti(CH3)2Cp2*", "times": "5", "rev-vdW-DF2": [-1.81, 0.0, 3.7, 3.7, 3.7], "r²SCAN+rVV10": [-1.92, 0.0, 3.7, 3.7, 3.7], "optB88-vdW": [-1.82, 0.0, 3.7, 3.7, 3.7], "RPBE": [-0.14, 0.0, 0.1, -0.1, -0.2]}, {"step": "Ti(CH3)2Cp2* → Ti(CH2)(CH3)Cp2* + H*", "times": "5", "note": "Its top isn't a converged saddle, but is held where a learned potential's was.", "rev-vdW-DF2": [-1.99, 0.57, 9.0, 9.7, 10.2], "r²SCAN+rVV10": [-1.88, 0.71, 7.5, 8.5, 9.2], "optB88-vdW": [-1.64, 0.69, 7.6, 8.6, 9.3], "RPBE": [-0.64, 1.22, 2.0, 3.9, 5.3], "log10_prefactor": 14.7}, {"step": "Ti(CH2)(CH3)Cp2* → Ti(CH3)Cp2* + CH2*", "times": "5", "rev-vdW-DF2": [-1.8, 1.02, 0.2, 2.4, 3.9], "r²SCAN+rVV10": [-1.89, 0.95, 0.9, 3.0, 4.4], "optB88-vdW": [-1.75, 0.77, 2.9, 4.6, 5.8], "RPBE": [-1.6, 0.31, 7.7, 8.6, 9.2], "bonds_at_the_saddle": "Ti–C 3.02 Å", "log10_prefactor": 11.3}, {"step": "Ti(CH3)Cp2* → TiCp2* + CH3*", "times": "5", "rev-vdW-DF2": [-0.87, 0.62, 7.0, 8.1, 8.9], "r²SCAN+rVV10": [-0.93, 0.71, 6.0, 7.3, 8.2], "optB88-vdW": [-0.86, 0.6, 7.2, 8.3, 9.0], "RPBE": [-0.85, 0.56, 7.5, 8.6, 9.3], "bonds_at_the_saddle": "Ti–C 3.20 Å", "log10_prefactor": 13.5}, {"step": "TiCp2* → Ti(cyclo[CCHCHCHCH])(Cp)* + H*", "times": "5", "rev-vdW-DF2": [-1.16, 0.76, 4.8, 6.2, 7.1], "r²SCAN+rVV10": [-1.19, 0.68, 5.7, 6.9, 7.7], "optB88-vdW": [-1.13, 0.78, 4.6, 6.0, 7.0], "RPBE": [-1.44, 0.55, 7.1, 8.1, 8.8], "bonds_at_the_saddle": "C–H 1.48 Å", "log10_prefactor": 12.9}, {"step": "Ti(cyclo[CCHCHCHCH])(Cp)* → Ti(Cp)* + cyclo[CCHCHCHCH]*", "times": "5", "note": "Its top isn't a converged saddle, but is held where a learned potential's was.", "rev-vdW-DF2": [0.05, 0.7, 6.1, 7.2, 8.0], "r²SCAN+rVV10": [0.02, 0.66, 6.6, 7.6, 8.3], "optB88-vdW": [0.05, 0.69, 6.3, 7.3, 8.1], "RPBE": [-0.12, 1.0, 2.9, 4.5, 5.7], "log10_prefactor": 13.3}, {"step": "Ti(Cp)* → Ti(cyclo[CCHCHCHCH])* + H*", "times": "5", "rev-vdW-DF2": [-0.74, 0.77, 5.8, 6.9, 7.7], "r²SCAN+rVV10": [-0.78, 0.84, 5.1, 6.4, 7.3], "optB88-vdW": [-0.58, 0.88, 4.6, 6.0, 6.9], "RPBE": [-0.17, 1.09, 2.4, 4.2, 5.4], "bonds_at_the_saddle": "C–H 1.52 Å", "log10_prefactor": 13.7}, {"step": "Ti(cyclo[CCHCHCHCH])* → Ti* + cyclo[CCHCHCHCH]*", "times": "5", "rev-vdW-DF2": [0.32, 0.75, 4.6, 5.9, 6.9], "r²SCAN+rVV10": [0.43, 0.9, 3.0, 4.6, 5.8], "optB88-vdW": [0.36, 0.74, 4.7, 6.1, 7.1], "RPBE": [0.55, 0.95, 2.5, 4.3, 5.5], "bonds_at_the_saddle": "Ti–C 3.96 Å", "log10_prefactor": 12.6}, {"step": "cyclo[CCHCHCHCH]* → cyclo[CCCHCHCH]* + H*", "times": "10", "rev-vdW-DF2": [-1.62, 0.3, 10.9, 11.2, 11.5], "r²SCAN+rVV10": [-1.73, 0.31, 10.7, 11.1, 11.4], "optB88-vdW": [-1.61, 0.34, 10.4, 10.8, 11.1], "RPBE": [-1.49, 0.37, 10.1, 10.6, 10.9], "bonds_at_the_saddle": "C–H 1.44 Å", "log10_prefactor": 13.8}, {"step": "cyclo[CCCHCHCH]* → cyclo[CCCCHCH]* + H*", "times": "10", "rev-vdW-DF2": [-0.99, 1.29, 0.8, 2.9, 4.4], "r²SCAN+rVV10": [-1.05, 1.36, 0.0, 2.2, 3.8], "optB88-vdW": [-0.93, 1.37, -0.1, 2.2, 3.8], "RPBE": [-0.78, 1.44, -0.9, 1.5, 3.3], "bonds_at_the_saddle": "C–H 1.68 Å", "log10_prefactor": 14.2}, {"step": "CH3* → CH2* + H*", "times": "5", "rev-vdW-DF2": [-0.64, 1.09, 3.4, 5.2, 6.5], "r²SCAN+rVV10": [-0.66, 1.12, 3.1, 4.9, 6.2], "optB88-vdW": [-0.59, 1.14, 2.8, 4.7, 6.1], "RPBE": [-0.45, 1.13, 2.9, 4.8, 6.1], "bonds_at_the_saddle": "C–H 1.54 Å", "log10_prefactor": 14.8}, {"step": "2 CH2* → C2H4*", "times": "5", "rev-vdW-DF2": [0.51, 1.75, -7.0, -3.7, -1.3], "r²SCAN+rVV10": [0.52, 1.85, -8.0, -4.5, -2.1], "optB88-vdW": [0.42, 1.67, -6.2, -3.0, -0.8], "RPBE": [0.17, 1.54, -4.8, -1.8, 0.2], "bonds_at_the_saddle": "C–C 2.28 Å", "log10_prefactor": 11.7}, {"step": "C2H4* → C2H4(g)", "times": "5", "rev-vdW-DF2": [1.95, 1.95, -3.6, 0.0, 2.5], "r²SCAN+rVV10": [2.11, 2.11, -5.4, -1.5, 1.2], "optB88-vdW": [1.86, 1.86, -2.7, 0.7, 3.1], "RPBE": [1.07, 1.07, 5.8, 7.7, 9.1], "log10_prefactor": 17.1}, {"step": "Ti* → Ti(s)", "times": "5", "reaction_energy_eV": {"rev-vdW-DF2": 0.0, "r²SCAN+rVV10": -0.03, "optB88-vdW": -0.03, "RPBE": 0.03}}, {"step": "Ti(s) + Si* → TiSi(s)", "times": "5", "reaction_energy_eV": {"rev-vdW-DF2": -1.29, "r²SCAN+rVV10": -1.45, "optB88-vdW": -1.22, "RPBE": -1.39}}, {"step": "5/2 TiSi(s) → 1/2 Ti5Si3(s) + Si*", "times": "2", "reaction_energy_eV": {"rev-vdW-DF2": 0.51, "r²SCAN+rVV10": 0.6, "optB88-vdW": 0.47, "RPBE": 0.6}}]}, {"dose": "Si2H6", "sum": "10 cyclo[CCCCHCH]* + 13 Si2H6(g) + 40 H* → 10 cyclo[CH(SiH3)CHCHCHCH](g) + 3 H2(g) + 13 SiH4(g) + 3 Si*", "steps": [{"step": "Si2H6(g) → Si2H6*", "times": "13", "rev-vdW-DF2": [-2.52, 0.0, 5.0, 5.0, 4.9], "r²SCAN+rVV10": [-2.66, 0.0, 5.0, 5.0, 4.9], "optB88-vdW": [-2.42, 0.0, 5.0, 5.0, 4.9], "RPBE": [-1.68, 0.0, 5.0, 5.0, 4.9]}, {"step": "Si2H6* → SiH3SiH2* + H*, with no saddle by assumption", "times": "13", "note": "Many starts of Si2H6* fell apart as they relaxed on the learned potential PET-MAD, so the simulation lets it split and rejoin with no saddle, beside any path that has one. DFT didn't test that.", "reaction_energy_eV": {"rev-vdW-DF2": -1.43, "r²SCAN+rVV10": -1.51, "optB88-vdW": -1.38, "RPBE": -1.13}}, {"step": "SiH3SiH2* → SiH2* + SiH3*", "times": "13", "rev-vdW-DF2": [-1.0, 0.58, 7.2, 8.2, 8.9], "r²SCAN+rVV10": [-1.01, 0.65, 6.4, 7.6, 8.4], "optB88-vdW": [-0.93, 0.6, 7.0, 8.0, 8.8], "RPBE": [-0.76, 0.66, 6.3, 7.5, 8.3], "bonds_at_the_saddle": "Si–Si 4.28 Å", "log10_prefactor": 13.3}, {"step": "SiH2* → SiH* + H*", "times": "3", "rev-vdW-DF2": [-0.86, 0.38, 9.8, 10.5, 10.9], "r²SCAN+rVV10": [-0.9, 0.35, 10.1, 10.7, 11.1], "optB88-vdW": [-0.84, 0.41, 9.5, 10.2, 10.7], "RPBE": [-0.8, 0.33, 10.3, 10.9, 11.3], "bonds_at_the_saddle": "Si–H 2.12 Å", "log10_prefactor": 13.8}, {"step": "SiH* → Si* + H*", "times": "3", "rev-vdW-DF2": [-0.9, 0.25, 10.6, 11.0, 11.3], "r²SCAN+rVV10": [-0.99, 0.23, 10.7, 11.1, 11.4], "optB88-vdW": [-0.88, 0.27, 10.3, 10.7, 11.1], "RPBE": [-0.83, 0.26, 10.5, 10.9, 11.2], "bonds_at_the_saddle": "Si–H 2.11 Å", "log10_prefactor": 13.2}, {"step": "cyclo[CCCCHCH]* + H* → cyclo[CCCHCHCH]*", "times": "10", "rev-vdW-DF2": [0.99, 2.27, -10.6, -6.4, -3.4], "r²SCAN+rVV10": [1.05, 2.41, -12.0, -7.6, -4.5], "optB88-vdW": [0.93, 2.3, -10.9, -6.6, -3.6], "RPBE": [0.78, 2.22, -10.0, -5.9, -3.0], "bonds_at_the_saddle": "C–H 1.68 Å", "log10_prefactor": 13.6}, {"step": "cyclo[CCCHCHCH]* + H* → cyclo[CCHCHCHCH]*", "times": "10", "rev-vdW-DF2": [1.62, 1.91, -6.7, -3.2, -0.8], "r²SCAN+rVV10": [1.73, 2.04, -8.1, -4.3, -1.7], "optB88-vdW": [1.61, 1.95, -7.1, -3.6, -1.0], "RPBE": [1.49, 1.86, -6.1, -2.7, -0.3], "bonds_at_the_saddle": "C–H 1.44 Å", "log10_prefactor": 13.6}, {"step": "cyclo[CCHCHCHCH]* + H* → (Cp)*", "times": "10", "rev-vdW-DF2": [0.9, 1.66, -4.7, -1.6, 0.6], "r²SCAN+rVV10": [1.01, 1.79, -6.0, -2.7, -0.4], "optB88-vdW": [0.83, 1.65, -4.6, -1.5, 0.7], "RPBE": [0.69, 1.54, -3.4, -0.5, 1.5], "bonds_at_the_saddle": "C–H 1.53 Å", "log10_prefactor": 13.0}, {"step": "(Cp)* + SiH2* → cyclo[CH(SiH2)CHCHCHCH]*", "times": "10", "rev-vdW-DF2": [1.04, 1.38, -1.4, 1.1, 2.9], "r²SCAN+rVV10": [0.99, 1.32, -0.8, 1.7, 3.4], "optB88-vdW": [0.94, 1.4, -1.7, 0.9, 2.7], "RPBE": [0.57, 1.3, -0.5, 1.8, 3.5], "bonds_at_the_saddle": "Si–C 2.42 Å", "log10_prefactor": 13.3}, {"step": "cyclo[CH(SiH2)CHCHCHCH]* + H* → cyclo[CH(SiH3)CHCHCHCH]*, with no saddle by assumption", "times": "10", "note": "Many starts of cyclo[CH(SiH3)CHCHCHCH]* fell apart as they relaxed on the learned potential PET-MAD, so the simulation lets it split and rejoin with no saddle, beside any path that has one. DFT didn't test that.", "reaction_energy_eV": {"rev-vdW-DF2": 1.32, "r²SCAN+rVV10": 1.37, "optB88-vdW": 1.27, "RPBE": 0.93}}, {"step": "cyclo[CH(SiH3)CHCHCHCH]* → cyclo[CH(SiH3)CHCHCHCH](g)", "times": "10", "rev-vdW-DF2": [2.68, 2.68, -10.0, -5.1, -1.7], "r²SCAN+rVV10": [2.84, 2.84, -11.8, -6.6, -3.0], "optB88-vdW": [2.58, 2.58, -9.0, -4.3, -1.0], "RPBE": [1.64, 1.64, 1.1, 4.0, 6.1], "log10_prefactor": 18.4}, {"step": "SiH3* + H* → SiH4*, with no saddle by assumption", "times": "13", "note": "Many starts of SiH4* fell apart as they relaxed on the learned potential PET-MAD, so the simulation lets it split and rejoin with no saddle, beside any path that has one. DFT didn't test that.", "reaction_energy_eV": {"rev-vdW-DF2": 1.04, "r²SCAN+rVV10": 1.08, "optB88-vdW": 1.04, "RPBE": 0.99}}, {"step": "SiH4* → SiH4(g)", "times": "13", "rev-vdW-DF2": [2.4, 2.4, -8.9, -4.5, -1.4], "r²SCAN+rVV10": [2.57, 2.57, -10.7, -6.0, -2.7], "optB88-vdW": [2.27, 2.27, -7.5, -3.3, -0.4], "RPBE": [1.66, 1.66, -0.9, 2.1, 4.2], "log10_prefactor": 16.6}, {"step": "2 H* → H2*", "times": "3", "rev-vdW-DF2": [2.3, 2.41, -12.1, -7.6, -4.4], "r²SCAN+rVV10": [2.49, 2.59, -14.1, -9.2, -5.8], "optB88-vdW": [2.28, 2.4, -12.1, -7.5, -4.4], "RPBE": [2.16, 2.29, -10.9, -6.5, -3.5], "bonds_at_the_saddle": "H–H 0.84 Å", "log10_prefactor": 13.6}, {"step": "H2* → H2(g)", "times": "3", "rev-vdW-DF2": [0.38, 0.38, 10.9, 11.4, 11.8], "r²SCAN+rVV10": [0.42, 0.42, 10.5, 11.1, 11.5], "optB88-vdW": [0.36, 0.36, 11.2, 11.7, 12.0], "RPBE": [0.17, 0.17, 13.0, 13.1, 13.1], "log10_prefactor": 14.8}]}]}, "competing_reactions": {"fastest_steps_of_each_reactant_and_ligand": {"Ti(CH3)2Cp2*": [{"step": "Ti(CH3)2Cp2* → Ti(CH2)(CH3)Cp2* + H*", "values": "as above"}, {"step": "Ti(CH3)2Cp2* → Ti(cyclo[CCHCHCHCH])(CH3)2(Cp)* + H*", "rev-vdW-DF2": [-1.57, 0.46, 8.7, 9.4, 9.9], "r²SCAN+rVV10": [-1.55, 0.54, 7.9, 8.7, 9.3], "optB88-vdW": [-1.44, 0.47, 8.6, 9.3, 9.8], "RPBE": [-0.82, 0.74, 5.7, 6.9, 7.8], "bonds_at_the_saddle": "C–H 1.72 Å", "log10_prefactor": 13.4}, {"step": "Ti(CH3)2Cp2* → Ti(CH3)2(Cp)* + (Cp)*", "note": "Its top isn't a converged saddle, but is held where a learned potential's was.", "rev-vdW-DF2": [-2.51, 8.4, 9.2, 9.7], "r²SCAN+rVV10": [-2.44, 0.42, 8.6, 9.3, 9.8], "optB88-vdW": [-2.22, 0.42, 8.6, 9.4, 9.9], "RPBE": [-1.46, 8.4, 9.2, 9.7], "log10_prefactor": 13.1}, {"step": "Ti(CH3)2Cp2* → Ti(CH3)2Cp2(g)", "rev-vdW-DF2": [1.81, 1.81, -1.1, 2.2, 4.6], "r²SCAN+rVV10": [1.92, 1.92, -2.3, 1.3, 3.7], "optB88-vdW": [1.82, 1.82, -1.2, 2.2, 4.5], "RPBE": [0.14, 0.14, 13.0, 13.1, 13.1], "log10_prefactor": 18.2}], "Si2H6*": [{"step": "Si2H6* → SiH3SiH2* + H*, with no saddle by assumption", "values": "as above"}, {"step": "Si2H6* → 2 SiH3*", "note": "Its lowest proposed path had no saddle. Any further barrier is the height of a pose on that path over the lowest one.", "rev-vdW-DF2": [-1.79, 0.0, 11.9, 11.8, 11.7], "r²SCAN+rVV10": [-1.86, 0.0, 11.6, 11.5, 11.4], "optB88-vdW": [-1.7, 0.01, 10.9, 10.9, 11.0], "RPBE": [-1.4, 0.29, 7.8, 8.4, 8.8], "log10_prefactor": 11.8}, {"step": "Si2H6* → SiH3SiH2* + H*", "rev-vdW-DF2": [-1.43, 0.27, 10.4, 10.9, 11.2], "r²SCAN+rVV10": [-1.51, 0.29, 10.1, 10.7, 11.0], "optB88-vdW": [-1.38, 0.29, 10.2, 10.7, 11.0], "RPBE": [-1.13, 0.31, 9.9, 10.5, 10.9], "bonds_at_the_saddle": "Si–H 1.96 Å", "log10_prefactor": 13.2}, {"step": "Si2H6* → Si2H6(g)", "rev-vdW-DF2": [2.52, 2.52, -10.0, -5.3, -2.1], "r²SCAN+rVV10": [2.66, 2.66, -11.4, -6.5, -3.1], "optB88-vdW": [2.42, 2.42, -8.9, -4.4, -1.3], "RPBE": [1.68, 1.68, -1.0, 2.1, 4.2], "log10_prefactor": 16.9}], "CH3*": [{"step": "CH3* → CH2* + H*", "values": "as above"}, {"step": "CH3* → CH3(g)", "rev-vdW-DF2": [3.22, 3.22, -16.3, -10.5, -6.4], "r²SCAN+rVV10": [3.15, 3.15, -15.5, -9.9, -5.9], "optB88-vdW": [3.12, 3.12, -15.3, -9.7, -5.7], "RPBE": [2.5, 2.5, -8.7, -4.2, -1.1], "log10_prefactor": 17.8}], "(Cp)*": [{"step": "(Cp)* → cyclo[CCHCHCHCH]* + H*", "rev-vdW-DF2": [-0.9, 0.76, 6.1, 7.3, 8.1], "r²SCAN+rVV10": [-1.01, 0.78, 5.9, 7.1, 8.0], "optB88-vdW": [-0.83, 0.82, 5.4, 6.8, 7.7], "RPBE": [-0.69, 0.85, 5.1, 6.5, 7.4], "bonds_at_the_saddle": "C–H 1.53 Å", "log10_prefactor": 14.0}]}, "the_precursor_alone": {"about": "One dose and purge of the precursor on the clean face at 400 °C, in rev-vdW-DF2's simulation.", "gases_given_off_less_taken_up_per_nm2": {"H2(g)": 3.4, "Ti(CH3)2Cp2(g)": -0.81}, "left_on_each_nm2": {"H*": 2.1, "cyclo[CCCCHCH]*": 1.6, "C*": 0.82, "Ti*": 0.81, "C2H2*": 0.39}, "one_of_its_routes": "Ti(CH3)2Cp2(g) → Ti* + 2 cyclo[CCCCHCH]* + 5 H2(g) + C2H2*", "steps": [{"step": "Ti(CH3)2Cp2(g) → Ti(CH3)2Cp2*", "values": "as above"}, {"step": "Ti(CH3)2Cp2* → Ti(CH3)2(Cp)* + (Cp)*", "values": "as above"}, {"step": "Ti(CH3)2(Cp)* → Ti(CH3)(Cp)* + CH3*", "rev-vdW-DF2": [-0.91, 0.41, 7.9, 8.6, 9.2], "r²SCAN+rVV10": [-0.93, 0.49, 7.1, 8.0, 8.6], "optB88-vdW": [-0.85, 7.6, 8.4, 9.0], "RPBE": [-0.77, 0.49, 7.0, 7.9, 8.6], "bonds_at_the_saddle": "Ti–C 2.78 Å", "log10_prefactor": 12.3}, {"step": "Ti(CH3)(Cp)* → Ti(Cp)* + CH3*", "rev-vdW-DF2": [-0.81, 0.61, 6.2, 7.5, 8.4], "r²SCAN+rVV10": [-0.83, 0.68, 5.4, 6.9, 7.9], "optB88-vdW": [-0.84, 0.6, 6.4, 7.6, 8.5], "RPBE": [-1.29, 0.27, 9.9, 10.5, 11.0], "bonds_at_the_saddle": "Ti–C 2.62 Å", "log10_prefactor": 12.9}, {"step": "Ti(Cp)* → Ti(cyclo[CCHCHCHCH])* + H*", "values": "as above"}, {"step": "Ti(cyclo[CCHCHCHCH])* → Ti* + cyclo[CCHCHCHCH]*", "values": "as above"}, {"step": "(Cp)* → cyclo[CCHCHCHCH]* + H*", "values": "as above"}, {"step": "cyclo[CCHCHCHCH]* → cyclo[CCCHCHCH]* + H*", "times": "2", "values": "as above"}, {"step": "cyclo[CCCHCHCH]* → cyclo[CCCCHCH]* + H*", "times": "2", "values": "as above"}, {"step": "CH3* → CH2* + H*", "times": "2", "values": "as above"}, {"step": "CH2* → CH* + H*", "times": "2", "rev-vdW-DF2": [-0.99, 0.52, 7.9, 8.8, 9.3], "r²SCAN+rVV10": [-1.1, 0.53, 7.8, 8.6, 9.2], "optB88-vdW": [-1.02, 0.53, 7.8, 8.7, 9.3], "RPBE": [-1.0, 0.49, 8.2, 9.0, 9.6], "bonds_at_the_saddle": "C–H 1.58 Å", "log10_prefactor": 13.3}, {"step": "2 CH* → C2H2*", "rev-vdW-DF2": [-0.47, 1.39, -2.3, 0.3, 2.1], "r²SCAN+rVV10": [-0.4, 1.49, -3.4, -0.6, 1.3], "optB88-vdW": [-0.41, 1.38, -2.3, 0.3, 2.2], "RPBE": [-0.48, 1.34, -1.8, 0.7, 2.5], "bonds_at_the_saddle": "C–C 2.36 Å", "log10_prefactor": 12.5}, {"step": "2 H* → H2*", "times": "5", "values": "as above"}, {"step": "H2* → H2(g)", "times": "5", "values": "as above"}]}, "by_thermodynamics": {"about": "Each reactant's most favourable overall reaction by itself or with the film, whatever its rate, among the calculated solids and this network's gases, by rev-vdW-DF2's free energy at 300 °C.", "Ti(CH3)2Cp2": {"reaction": "76/5 Ti5Si3(s) + Ti(CH3)2Cp2(g) → 57/5 Ti5Si4(s) + 8 TiH2(s) + 12 TiC(s)", "electronic energy, and free energy at 200, 300 and 400 °C with each gas at 1 bar, in eV": {"rev-vdW-DF2": [-22.35, -21.2, -20.69, -20.15], "r²SCAN+rVV10": [-23.09, -21.93, -21.42, -20.89], "optB88-vdW": [-23.26, -22.11, -21.6, -21.06], "RPBE": [-13.84, -12.68, -12.17, -11.64]}, "agreement": "The functionals agree on the sign at 300 °C, where they differ by up to 9.43 eV, or 50% of its mean size."}, "Si2H6": {"reaction": "22/5 Ti5Si3(s) + Si2H6(g) → 19/5 Ti5Si4(s) + 3 TiH2(s)", "electronic energy, and free energy at 200, 300 and 400 °C with each gas at 1 bar, in eV": {"rev-vdW-DF2": [-5.29, -3.89, -3.62, -3.34], "r²SCAN+rVV10": [-5.41, -4.01, -3.74, -3.46], "optB88-vdW": [-5.2, -3.79, -3.52, -3.24], "RPBE": [-3.44, -2.04, -1.76, -1.49]}, "agreement": "The functionals agree on the sign at 300 °C, where they differ by up to 1.98 eV, or 63% of its mean size."}}, "decomposition_in_the_gas": {"method": "Single points in Gaussian bases in our DFT code, on PBE0-D3(BJ) structures, for the single steps that a search with the learned potential OrbMol-v2 found likeliest. Saddles have transition-state theory's rates, and bonds that break without one a ceiling, from rejoining at every collision. The rates are for 10 Pa of the vapour in 100 Pa of N2, and are forward ones alone, so less is lost where the products rejoin. Surfaces, chains and routes of several steps aren't counted, and can be far faster. Against 5 measured rates of silanes' and aluminium alkyls' eliminations at high pressure, the rates were off by a mean factor of 18.1 in ωB97M-V, 19.8 in PBE0-D3(BJ) and 86.0 in r²SCAN-D4. As free-energy barriers, in ωB97M-V, 8 differences between them of over 0.2 eV (0.68 on average) were 29% off, and 100% had the right sign. So ωB97M-V missed our pass mark (tenfold, with differences under 50% off and 85% right in sign). No transition metal's rate was checked, nor the slowing at low pressure. These rates aren't in the simulation.", "Ti(CH3)2Cp2": {"fastest_at_400_°C": "Ti(CH3)2Cp2 → Ti(CH3)Cp2 + CH3", "log10 of a ceiling on the calculated channels' forward rate per second at 200, 300 and 400 °C": {"ωB97M-V": [1.0, 4.1, 6.0], "PBE0-D3(BJ)": [1.0, 4.1, 6.0], "r²SCAN-D4": [0.5, 3.6, 5.8], "ωB97M(2)": [-0.6, 2.1, 4.5], "CCSD(T)": [-0.4, 2.2, 4.4]}}, "Si2H6": {"fastest_at_400_°C": "Si2H6 → SiH4 + SiH2", "doubts": ["Some of these results are doubtful; see the notes after them."], "log10 of the calculated channels' forward rate per second at 200, 300 and 400 °C": {"ωB97M-V": [-7.6, -3.8, -1.2], "PBE0-D3(BJ)": [-9.8, -5.4, -2.5], "r²SCAN-D4": [-9.9, -5.5, -2.6], "ωB97M(2)": [-8.0, -4.1, -1.5], "CCSD(T)": [-8.0, -4.1, -1.5]}, "notes_on_the_results": {"doubts": ["This molecule is one of the check's. At 327 °C and high pressure, ωB97M-V's rate for single molecules is 25 times too fast."]}}}}, "simulated_growth": {"about": "Simulated every 25 °C. Growth is the metal's atoms a nm² in the last cycle, and counts from 0.15. It's unlimited, as in chemical vapour deposition, if it's over 30 or if a dose of the precursor by itself still deposits over a quarter as much after 200 to 1,900 s of it, on the shared steps, which lack any traps or routes that this cycle's add. That deposit may then still be changing, by tenfold or more. What one reactant deposits otherwise is named at about that share, and etching is a net loss of the metal. Such rates assume an endless supply of gas. Self-limited growth needn't be saturated, since the cycle may clear the residues that stop a reactant by itself. A window is where growth is self-limited, the metal's share of the deposit is within 9 at.% of the film's, the precursor doesn't go on depositing with its residues, and no foreign solid is named. One is named only if it's favoured at the end of every dose (in unlimited growth, of the precursor's), among the elements and the incomplete set of compounds, nearly all binary, that were calculated. The face also has to hold over one atom a nm² of each of its foreign elements, even if only in whole ligands, so a solid may be favoured within a window too. Of several, the one that gains most for each of its atoms is named, though another may be more stable. All four functionals put every checked deposition from a halide, a carbonyl or RuO4 too far uphill, by about half of its enthalpy's mean size, so a lack of growth, or etching, may be false even where they agree.", "doubt": "The precursor's carbon has no sink in the model's main runs, so any that stays shuts the face, and limits the growth by assumption. A lack of deposition by the precursor alone, or a window's upper end, is therefore no sign that it's stable. In the other limit, if its carbon can also become graphite with no barrier, which may be too easy, the precursor alone still stops up to 650 °C in rev-vdW-DF2. Other residues, or fragments that don't reach bare C, can still shut the face, so that is no sign of stability either.", "rev-vdW-DF2": {"outcomes": {"50 to 100 °C": "no growth of Ti5Si3, with solid TiC favoured", "125 to 175 °C": "no growth of Ti5Si3", "200 to 650 °C": "no growth of Ti5Si3, with solid SiC favoured"}, "°C": [100, 150, 200, 250, 300, 350, 400], "Ti in a cycle": [0, 0, 0, 0, 0, 0, 0], "Si in a cycle": [0, 0, 0, 0, 0, 0, 0], "Ti from the precursor alone, with no sink for its carbon": [0, 0, 0, 0, 0, 0, 0], "Ti from the precursor alone, if its residues can form solids, and its carbon graphite, with no barrier": [0, 0, 0, 0, 0, 0, 0], "C left in broken ligands by its first dose": [9.3, 9.4, 9.4, 9.1, 9.2, 10, 9.8], "at_400_°C_where_the_cycles_give_no_growth": {"left_on_each_nm2": {"Si*": 17, "C*": 3.3, "H*": 2.1, "CHCHC*": 0.89}}}, "r²SCAN+rVV10": {"outcomes": {"50 to 150 °C": "no growth of Ti5Si3, with solid TiC favoured", "175 to 200 °C": "no growth of Ti5Si3", "225 to 650 °C": "no growth of Ti5Si3, with solid SiC favoured"}, "°C": [100, 150, 200, 250, 300, 350, 400], "Ti in a cycle": [0, 0, 0, 0, 0, 0, 0], "Si in a cycle": [0, 0.0095, 0, 0.0072, 0, 0, 0], "Ti from the precursor alone, with no sink for its carbon": [0, 0, 0, 0, 0, 0, 0], "Ti from the precursor alone, if its residues can form solids, and its carbon graphite, with no barrier": [0, 0, 0, 0, 0, 0, 0], "C left in broken ligands by its first dose": [9.0, 9.5, 9.6, 9.2, 9.1, 9.5, 10], "at_400_°C_where_the_cycles_give_no_growth": {"left_on_each_nm2": {"Si*": 17, "H*": 2.1, "C*": 1.9, "cyclo[CCCCHCH]*": 1.6}}}, "optB88-vdW": {"outcomes": {"50 to 100 °C": "no growth of Ti5Si3, with solid TiC favoured", "125 to 150 °C": "no growth of Ti5Si3", "175 to 650 °C": "no growth of Ti5Si3, with solid SiC favoured"}, "°C": [100, 150, 200, 250, 300, 350, 400], "Ti in a cycle": [0, 0, 0, 0, 0, 0, 0], "Si in a cycle": [0, 0, 0, 0, 0, 0, 0], "Ti from the precursor alone, with no sink for its carbon": [0, 0, 0, 0, 0, 0, 0], "Ti from the precursor alone, if its residues can form solids, and its carbon graphite, with no barrier": [0, 0, 0, 0, 0, 0, 0], "still_changing_in_the_last_cycle": "225 °C", "C left in broken ligands by its first dose": [9.3, 9.4, 9.4, 9.2, 9.6, 11, 10], "at_400_°C_where_the_cycles_give_no_growth": {"left_on_each_nm2": {"Si*": 17, "C*": 2.4, "H*": 2.0, "cyclo[CCCCHCH]*": 1.3}}}, "RPBE": {"outcomes": {"50 to 650 °C": "no growth of Ti5Si3"}, "°C": [100, 150, 200, 250, 300, 350, 400], "Ti in a cycle": [0, 0, 0, 0, 0, 0, 0], "Si in a cycle": [0, 0, 0, 0, 0, 0, 0], "Ti from the precursor alone, with no sink for its carbon": [0, 0, 0, 0, 0, 0, 0], "Ti from the precursor alone, if its residues can form solids, and its carbon graphite, with no barrier": [0, 0, 0, 0, 0, 0, 0], "still_changing_in_the_last_cycle": "50 °C", "C left in broken ligands by its first dose": [0, 0.0052, 0.011, 0.02, 0.034, 0.052, 0.079], "at_400_°C_where_the_cycles_give_no_growth": {"left_on_each_nm2": {"Si*": 17, "C*": 2.1, "H*": 1.9}}}, "rev-vdW-DF2, if every adsorbate crowds every other": {"50 to 125 °C": "no growth of Ti5Si3, with solid TiC favoured", "150 to 225 °C": "no growth of Ti5Si3", "250 to 650 °C": "no growth of Ti5Si3, with solid SiC favoured"}}, "one_simulated_cycle": {"about": "Cycle 100 of rev-vdW-DF2's simulation at 400 °C, on each nm². Only the largest amounts are given.", "doses": [{"dose": "Ti(CH3)2Cp2", "gases_given_off_less_taken_up": {}, "left_after_its_purge": {"Si*": 17, "C*": 3.3, "H*": 2.1, "CHCHC*": 0.89, "cyclo[CCCCHCH]*": 0.76}, "change_in_solids": {}}, {"dose": "Si2H6", "gases_given_off_less_taken_up": {}, "left_after_its_purge": {"Si*": 17, "C*": 3.3, "H*": 2.1, "CHCHC*": 0.89, "cyclo[CCCCHCH]*": 0.75}, "change_in_solids": {}}]}, "simulated_window_up_to_400_°C": {"rev-vdW-DF2": "none", "r²SCAN+rVV10": "none", "optB88-vdW": "none", "RPBE": "none", "agreement": "No functional has one.", "rev-vdW-DF2, if every adsorbate crowds every other": "none"}}